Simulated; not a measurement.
{"formula": "Ti2TaMo3", "space_group": "Cmmm", "property": "orbital make-up of the electronic states", "method": {"name": "r²SCAN, with Löwdin's projections of the states", "program": "our DFT code", "known_error": "In our tests on 61 crystals, our DFT code and VASP agreed within 0.05 eV on a centre and 1 point on a share nine times in ten, but another choice of orbitals often changes a share by 10 to 60% of itself, and typically moves a centre by 0.1 eV, or by 0.3 for an early metal's d and 0.7 for a metal's p."}, "notes": ["Our DFT code projects the states on free atoms' orbitals, made orthogonal by Löwdin's method, and our own script averages over energy, so counts and shares are approximate.", "A shell's centre is the mean energy of the middle 80% of its filled states, over all its element's atoms, and its marks are the means around their 10% and 90% points. Its count includes its share of the bonds, so a formally empty shell has one too.", "Energies are from the Fermi level, and states are counted down to −17 eV. A shell may have gaps between its marks, so its centre is a mean and needn't be a level. Weight in a distant band can pull a mark far out, and the centre too.", "Densities of states are of both spins, and are converged to about 5%, except beside narrow peaks and in dips. Those at the Fermi level are averaged over about 0.1 eV, so beside a steep edge they take in its tail.", "The rest of the states lies in shells that aren't named, such as most elements' outer s, or in no orbital, as between the atoms. Most metals' empty p shells aren't projected on, so their neighbours' counts and shares take in part of that weight.", "These states are calculated without spin–orbit coupling, which would split Ta 5d."], "structure": {"cell": {"a": 4.509, "b": 13.409, "c": 3.185}, "sites": [["Ti", "4i", 0, 0.3316, 0], ["Ta", "2a", 0, 0, 0], ["Mo", "2c", 0.5, 0, 0.5], ["Mo", "4j", 0, 0.168, 0.5]], "relaxed_in": "r²SCAN", "starting_structure": "a calculated one from the Alexandria database"}, "values": {"filled_shells": {"Ti 3d": {"electrons_per_atom": 2.8, "centre_eV": -1.38, "lower_mark_eV": -3.2, "upper_mark_eV": -0.2}, "Ta 5d": {"electrons_per_atom": 4.0, "centre_eV": -2.07, "lower_mark_eV": -3.7, "upper_mark_eV": -0.4}, "Mo 4d": {"electrons_per_atom": 5.4, "centre_eV": -1.79, "lower_mark_eV": -3.5, "upper_mark_eV": -0.3}}, "states_at_the_fermi_level_per_eV_per_atom": 1.53, "mean_states_per_eV_per_atom_in_ranges_from_the_fermi_level": {"−1.5 to 0 eV": 1.4, "−0.3 to 0 eV": 1.64, "0 to 0.3 eV": 1.12, "0 to 1.5 eV": 0.59}, "shares_at_the_fermi_level_percent": {"Mo 4d": 47, "Ti 3d": 32, "Ta 5d": 8, "the rest": 14}, "states_at_the_fermi_level_per_eV_per_atom_of_its_element": {"Ti 3d": 1.45, "Ta 5d": 0.7, "Mo 4d": 1.42}}, "ground_state": {"method": "r²SCAN", "program": "our DFT code", "energy_above_hull_meV_per_atom": 85, "magnetic_order": "none"}, "notes_on_the_results": {"notes": ["Within 1.5 eV of the Fermi level the density of states, per eV and atom and averaged over about 0.1 eV, is highest (1.68) at −0.10 eV. It stays above half of that from −2.18 to +0.28 eV, which reaches beyond those 1.5 eV. Within 1.5 eV of the Fermi level it is lowest (0.21) at the upper end of that range."]}, "run_times": {"this_property": ["Our DFT code, r²SCAN single point with density of states (6 atoms, 704 k-points, 4,725-point k-mesh for the density of states): 33 s on 16 vCPUs (AMD EPYC)."]}}